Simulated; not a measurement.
{"formula": "PtCu6Au", "space_group": "P4/mmm", "property": "Bader charges", "method": {"name": "r²SCAN, with Bader's analysis of the density", "program": "our DFT code", "known_error": "In our tests on over 100 crystals, our DFT code's and VASP's mean charges of an element differed by 0.01 e in the median, and by about 0.3 e at most, in perchlorates, where our DFT code's match a calculation with all the electrons."}, "notes": ["A Bader charge is not an oxidation state: in a salt it's usually smaller, and in an alloy it also counts how the atoms share the space.", "Our own script averages the atoms' charges, and gives any maximum of the density on a bond between two like atoms of a non-metal or metalloid to those atoms.", "Electrons between the atoms, as in an electride, count as an atom's unless the density has a maximum there.", "The values leave out spin–orbit coupling."], "values": {"mean_charges_e": {"Pt": -0.7, "Cu": 0.21, "Au": -0.57}, "mean_basin_volumes_Å3": {"Pt": 17.8, "Cu": 11.0, "Au": 17.9}}, "structure": {"cell": {"a": 3.714, "c": 7.39}, "sites": [["Pt", "1a", 0, 0, 0], ["Cu", "1c", 0.5, 0.5, 0], ["Cu", "1d", 0.5, 0.5, 0.5], ["Cu", "4i", 0, 0.5, 0.2456], ["Au", "1b", 0, 0, 0.5]], "relaxed_in": "r²SCAN", "starting_structure": "a calculated one from the Alexandria database"}, "ground_state": {"method": "r²SCAN", "program": "our DFT code", "energy_above_hull_meV_per_atom": 0, "magnetic_order": "none"}, "repeats": [{"of": "Bader's analysis", "report": ["The program critic2 divided VASP's r²SCAN density of our DFT code's structure among the atoms by Bader's method.", "Bader charges, in e, as each element's mean: Pt −0.68, Cu +0.20 and Au −0.55."]}], "run_times": {"this_property": ["Our DFT code, r²SCAN single point with Bader charges (8 atoms, 968 k-points): 37 s on 4 vCPUs (AMD EPYC)."]}}